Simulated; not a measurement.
{"material": "amorphous Si₄₂N₃₅H₂₃ at 2.465 g/cm³", "nominal_atomic_percent": {"H": 23.0, "N": 35.0, "Si": 42.0}, "how_its_cells_were_made": "Learned potentials (NEPs) cooled 6 melts of about 117 atoms (starting temperature 3400 to 4000 K) at 7.3 to 130 K/ps, at the stated density. Of several coolings of each, the amorphous one of lowest energy was annealed by the learned potential PET-MAD. The amorphous ones were 4 from NEP89 and 2 from the NEP fitted to PBEsol. VASP, in r²SCAN+rVV10 without spin, then relaxed each glass's atoms at 0 K. Springs hindered gas molecules from forming while it was hot. The density is an input. So fast a quench leaves far more dangling bonds than a real film has, and the composition may really crystallise or unmix.", "cell": "Number 1 of 6. One cell's values scatter about the glass's.", "atoms_in_the_cell": {"H": 27, "N": 41, "Si": 49}, "structure": {"method": "A learned potential's quench, last relaxed in r²SCAN+rVV10 by our DFT code.", "cubic_cell_side_angstrom": 11.003, "positions_angstrom": {"H": [[6.97, 5.04, 5.91], [9.04, 7.9, 3.83], [0.26, 8.71, 4.02], [1.51, 5.15, 8.1], [9.31, 6.73, 5.55], [6.73, 6.15, 0.95], [6.81, 10.97, 3.31], [4.63, 4.3, 1.64], [0.81, 9.78, 10.71], [1.25, 0.78, 1.13], [8.24, 1.07, 0.13], [8.57, 0.99, 4.24], [9.21, 7.13, 1.85], [3.62, 4.2, 8.29], [0.06, 1.32, 7.55], [0.94, 4.69, 10.86], [2.93, 8.18, 5.5], [7.67, 1.02, 6.53], [5.53, 9.79, 4.97], [5.81, 5.69, 7.68], [3.27, 5.61, 6.93], [3.27, 2.85, 0.82], [2.45, 10.76, 9.95], [9.91, 9.47, 0.8], [5.52, 6.78, 5.64], [1.04, 7.82, 1.79], [1.86, 1.33, 3.53]], "N": [[7.55, 9.75, 9.93], [0.66, 7.45, 0.92], [9.69, 5.8, 10.71], [5.94, 10.18, 1.09], [3.67, 5.52, 10.54], [6.92, 6.29, 3.46], [3.88, 6.89, 1.54], [6.25, 2.59, 5.18], [10.91, 2.19, 5.04], [10.8, 3.41, 8.57], [3.57, 2.89, 6.02], [1.82, 0.72, 6.22], [0.7, 7.39, 6.46], [2.8, 8.28, 10.24], [8.49, 4.23, 1.61], [2.85, 5.59, 6.01], [4.68, 4.71, 4.17], [11.0, 4.71, 5.93], [10.94, 2.61, 2.37], [8.05, 3.75, 9.5], [4.64, 0.61, 7.08], [5.66, 5.71, 8.67], [0.0, 5.27, 2.29], [6.67, 9.5, 7.35], [0.17, 7.78, 9.19], [9.73, 5.73, 7.95], [6.89, 5.67, 0.07], [2.5, 9.43, 7.71], [9.88, 10.79, 6.15], [1.95, 3.92, 3.89], [6.86, 1.07, 8.95], [5.53, 7.82, 10.44], [9.68, 0.23, 9.05], [10.6, 2.24, 10.7], [6.03, 3.14, 7.54], [2.07, 6.69, 3.68], [8.74, 3.36, 6.72], [4.85, 10.16, 9.4], [8.03, 7.35, 9.04], [9.03, 4.07, 4.0], [5.21, 3.13, 10.11]], "Si": [[9.7, 6.77, 9.28], [3.51, 5.2, 1.25], [4.01, 10.65, 4.37], [7.24, 9.97, 2.3], [7.95, 8.95, 8.43], [10.87, 1.39, 1.14], [9.93, 3.96, 2.5], [2.26, 1.9, 9.27], [4.41, 1.52, 3.17], [0.48, 10.09, 3.47], [7.6, 4.64, 3.12], [5.97, 9.46, 10.54], [2.24, 2.26, 6.97], [7.57, 7.94, 3.7], [5.8, 10.88, 8.15], [9.66, 10.48, 1.86], [2.82, 9.82, 2.61], [5.72, 3.36, 3.71], [2.06, 6.99, 5.41], [0.8, 8.63, 7.7], [10.89, 1.49, 9.03], [3.97, 7.21, 10.87], [6.59, 6.67, 9.73], [0.74, 3.45, 10.11], [5.29, 6.34, 4.22], [5.07, 2.19, 6.44], [4.52, 4.61, 9.37], [4.02, 2.01, 10.81], [1.0, 2.5, 3.71], [4.48, 0.18, 1.38], [9.86, 3.52, 5.4], [9.23, 4.07, 8.23], [6.9, 9.38, 5.58], [0.27, 0.53, 5.41], [8.33, 0.22, 5.49], [3.13, 10.64, 6.52], [6.57, 2.76, 9.11], [3.25, 4.25, 5.01], [0.91, 4.08, 7.28], [7.09, 3.61, 6.29], [10.34, 6.43, 1.2], [9.94, 10.08, 7.73], [8.29, 4.73, 10.98], [1.67, 5.24, 2.78], [3.21, 9.68, 9.31], [10.38, 6.22, 6.44], [3.51, 7.58, 3.05], [1.09, 8.34, 10.56], [8.15, 0.35, 9.85]]}}, "density": {"method": "It's an input.", "g_per_cm3": 2.46}, "pressure": {"method": "The static pressure at that density, in r²SCAN+rVV10 by our DFT code.", "known_error": "It was within 1.5 GPa of VASP's in 19 films. It depends on the quench, and isn't a prediction of a deposited film's stress.", "gpa": 0.9}, "thermal_conductivity": {"method": "Calculated by the harmonic theory of Allen and Feldman, in r²SCAN+rVV10 without spin, by our plane-wave PAW DFT code. That relaxed the cell's atoms again at its volume, to 0.003 eV/Å, and found its force constants by perturbation theory, at 500 eV and the k-point (¼, ¼, ¼). They were interpolated to 4×4×4 wavevectors, with the long-ranged forces of the Born charges. A mode's diffusivity sums its couplings to the others by the heat flux, and we gave that sum's delta function a Gaussian's standard deviation of 1.7 meV, which is four spacings of the lower half of the modes. The modes have Bose–Einstein statistics, and the structure is frozen at every temperature. Anharmonicity, the long free paths of sound waves, any electrons' heat and a film's interfaces are left out.", "known_error": "It failed its check, and can read far too low. For 17 films of silicon nitride, silicon and carbon at room temperature, it gave a median 0.7 of the measured value, and 0.4 to 1.0 for eight in ten. It told them apart no better than one constant does. Hydrogenated silicon came out at a third of the measured value, and a bulk diamond-like carbon at under a tenth. Three carbon films read 0.8 to 1.5 at room temperature, and 0.4 to 0.9 at 100 K.", "cautions": ["Some of these results are doubtful; see the notes after them."], "at_300_k_w_per_m_k": 0.976, "along_x_y_and_z_at_300_k_w_per_m_k": [1.11, 0.908, 0.908], "by_temperature_w_per_m_k": {"100 K": 0.433, "150 K": 0.641, "200 K": 0.789, "250 K": 0.896, "300 K": 0.976, "400 K": 1.08, "500 K": 1.14, "600 K": 1.18}, "notes_on_the_results": {"cautions": ["In this cell, halving or doubling the Gaussian changes the value at 100 K by 17%."]}}, "dielectric_response": {"method": "Perturbation theory in r²SCAN+rVV10 by our DFT code, on a shifted 2×2×2 mesh, with the ions' part from the harmonic modes at Γ. One soft mode can dominate that part in a cell.", "known_error": "These weren't checked against measurements, and defect levels in a quenched cell's gap can inflate them. In 16 cells the electronic constant was a median 7% above that of a method in VASP, and the static one 11%.", "electronic_dielectric_constant": 5.39, "static_dielectric_constant": 8.7, "mean_born_charges_e": {"H": -0.41, "N": -2.64, "Si": 2.43}}, "run_times": ["r²SCAN+rVV10 relaxation, perturbation theory with a field and Allen–Feldman sums in our DFT code (117 atoms): 862 s on 16 vCPUs (AMD EPYC)."]}